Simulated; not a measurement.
{"formula": "Rb2BiHBr6", "space_group": "Cm", "property": "orbital make-up of the electronic states", "method": {"name": "r²SCAN+rVV10, with Löwdin's projections of the states", "program": "our DFT code", "known_error": "In our tests on 61 crystals, our DFT code and VASP agreed within 0.05 eV on a centre and 1 point on a share nine times in ten, but another choice of orbitals often changes a share by 10 to 60% of itself, and typically moves a centre by 0.1 eV, or by 0.3 for an early metal's d and 0.7 for a metal's p."}, "notes": ["Our DFT code projects the states on free atoms' orbitals, made orthogonal by Löwdin's method, and our own script averages over energy, so counts and shares are approximate.", "A shell's centre is the mean energy of the middle 80% of its filled states, over all its element's atoms, and its marks are the means around their 10% and 90% points. Its count includes its share of the bonds, so a formally empty shell has one too.", "Energies are from the valence-band top, and states are counted down to −12 eV, or −17 for Rb 4p, Bi 6s, Bi 6p and Br 4p. A shell may have gaps between its marks, so its centre is a mean and needn't be a level. Weight in a distant band can pull a mark far out, and the centre too.", "The shares of the highest filled and the lowest empty state are means over any states that are degenerate with them. Those within 0.3 eV can differ, since a flatter band nearby can outweigh that state.", "The rest of the states lies in shells that aren't named, such as most elements' outer s, or in no orbital, as between the atoms. Most metals' empty p shells aren't projected on, so their neighbours' counts and shares take in part of that weight.", "These states are calculated without spin–orbit coupling, which would split Bi 6p, Br 4p and Rb 4p.", "The remaining notes are on the crystal's structure and ground state.", "Without spin–orbit coupling, the gap in r²SCAN+rVV10 of a compound of Pb, Bi or Po can be far wider than the real one, as it is in PbTe and Bi₂Te₃.", "With spin–orbit coupling a gap in r²SCAN+rVV10 is usually too narrow, so it needn't be nearer the real one than the gap without."], "values": {"filled_shells": {"Rb 4p": {"electrons_per_atom": 6.0, "centre_eV": -9.6, "lower_mark_eV": -9.7, "upper_mark_eV": -9.5}, "Bi 6s": {"electrons_per_atom": 2.0, "centre_eV": -9.35, "lower_mark_eV": -12.9, "upper_mark_eV": -2.6}, "Bi 6p": {"electrons_per_atom": 2.1, "centre_eV": null, "lower_mark_eV": null, "upper_mark_eV": -2.2}, "H 1s": {"electrons_per_atom": 0.6, "centre_eV": -5.51, "lower_mark_eV": -5.6, "upper_mark_eV": -4.9}, "Br 4p": {"electrons_per_atom": 5.5, "centre_eV": -1.49, "lower_mark_eV": -3.5, "upper_mark_eV": -0.6}}, "shares_within_0.3_eV_of_the_valence_band_top_percent": {"Br 4p": 87, "Bi 6s": 10, "Bi 6p": 2, "the rest": 1}, "shares_within_0.3_eV_of_the_conduction_band_bottom_percent": {"Bi 6p": 52, "Br 4p": 27, "H 1s": 9, "Bi 6s": 1, "the rest": 12}, "shares_of_the_highest_filled_state_percent": {"Br 4p": 88, "Bi 6s": 10, "Bi 6p": 1, "the rest": 1}, "shares_of_the_lowest_empty_state_percent": {"Bi 6p": 53, "Br 4p": 25, "H 1s": 9, "Bi 6s": 1, "the rest": 12}}, "structure": {"cell": {"a": 10.452, "b": 11.938, "c": 7.254, "beta": 133.65}, "sites": [["Rb", "4b", 0, 0.2487, 0], ["Bi", "2a", 0.0203, 0, 0.5215], ["H", "2a", 0.7201, 0, 0.8007], ["Br", "2a", 0.1846, 0, 0.3542], ["Br", "2a", 0.3259, 0, 0.0178], ["Br", "2a", 0.66, 0, 0.9527], ["Br", "2a", 0.7805, 0, 0.6196], ["Br", "4b", 0.0004, 0.2391, 0.502]], "relaxed_in": "r²SCAN+rVV10", "starting_structure": "a calculated one from the Alexandria database"}, "ground_state": {"method": "r²SCAN+rVV10", "program": "our DFT code", "energy_above_hull_meV_per_atom": 23, "magnetic_order": "none"}, "notes_on_the_results": {"notes": ["Part of Bi 6p lies far down, among the s bands, which pull its lower mark down to −12.6 eV, and can pull its centre too, which comes out at −3.88 eV, so neither is given as a value.", "The highest energy at which Rb 4p holds most of the states is −9.47 eV, with no empty range between that and the next filled states."]}, "run_times": {"this_property": ["Our DFT code, r²SCAN+rVV10 single point with density of states (10 atoms, 5×5×5 k-mesh, 10×10×10 k-mesh for the density of states): 1.7 min on 16 vCPUs (Intel Xeon)."]}}